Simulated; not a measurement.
{"formula": "CuFeF6", "space_group": "R-3", "property": "electronic permittivity and Born charges", "method": {"name": "HSE06 perturbation theory, with the ions held, on the structure from r²SCAN+U (U = 2.5 eV on Fe), in its magnetic order", "program": "dft", "known_error": "In our tests of HSE06 on 15 magnetic insulators, beside four in which it gave no value or didn't finish, the electronic permittivity was typically 6% from the measured one, and no crystal's mean error was much over 10%, except in two compounds of Eu, whose values were 20 and 51% too high."}, "notes": ["The indices and the reflectance, at normal incidence, hold well below the gap and above the vibrations, and the polarisability is by Clausius and Mossotti's relation. A single permittivity is a mean over directions, and the single index and the reflectance follow from the mean electronic permittivity. The principal indices are listed lowest first, and the birefringence is their spread.", "Tensors have x along a and y in the plane of a and b, and a Born tensor is that of the atom at its site's listed position, with a row for each direction of the field.", "The structure's stability wasn't tested in HSE06.", "The remaining notes are on the crystal's structure and ground state.", "r²SCAN+U can choose the wrong magnetic order, or give one to a crystal that really has none."], "caution": "The crystal's structure or ground state is in some doubt; see the notes after the results.", "structure": {"cell": {"a": 4.998, "c": 13.205}, "sites": [["Cu", "3a", 0, 0, 0], ["Fe", "3b", 0, 0, 0.5], ["F", "18f", 0.0036, 0.3873, 0.7494]], "relaxed_in": "r²SCAN+U (U = 2.5 eV on Fe)", "starting_structure": "a calculated one from the Alexandria database"}, "values": {"electronic_permittivity": 3.51, "refractive_index": 1.87, "principal_refractive_indices": [1.855, 1.855, 1.909], "birefringence": 0.054, "reflectance_below_the_gap": 0.092, "electronic_polarisability_Å3_per_formula_unit": 10.4, "electronic_permittivity_tensor": [[3.44, 0, 0], [0, 3.44, 0], [0, 0, 3.64]], "born_charges_e": [{"site": "Cu", "mean": 3.15, "tensor": [[3.08, 0.56, 0], [-0.56, 3.08, 0], [0, 0, 3.28]]}, {"site": "Fe", "mean": 4.28, "tensor": [[4.16, -0.62, 0], [0.62, 4.16, 0], [0, 0, 4.5]]}, {"site": "F", "mean": -1.24, "tensor": [[-1.48, -0.5, 0.82], [-0.52, -0.94, 0.47], [0.81, 0.51, -1.3]]}]}, "ground_state": {"method": "r²SCAN+U", "program": "dft", "energy_above_hull_meV_per_atom": 0, "magnetic_order": "ferrimagnetic"}, "notes_on_the_results": {"notes": ["The remaining notes are on the crystal's structure and ground state.", "The crystal has moments on Cu, which has no U, and in our tests on such compounds the gap in r²SCAN+U was typically a third of HSE06's."]}, "run_times": {"this_property": ["HSE06 single point (8 atoms, 4×4×4 k-mesh, spin-polarised): 16 s on 16 vCPUs (AMD EPYC).", "HSE06 DFPT permittivity and Born charges with their ground state (8 atoms, 4×4×4 k-mesh, further k-points of its own for the field's response, spin-polarised): 2.4 min on 16 vCPUs (AMD EPYC).", "Together these used 42 vCPU-minutes."]}}